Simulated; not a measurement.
{"formula": "PdCrTeO6", "space_group": "P4_2nm", "property": "surface energy and work function", "of": {"face": "(0 0 1)", "terminations": ["PdO2, with Te at 1.53 Å beneath it as cut", "Cr, with 2 O at 0.11 Å beneath it as cut"]}, "method": {"name": "r²SCAN on a slab", "program": "dft", "known_error": "In our r²SCAN tests on four faces of Fe and Ni, work functions were 0.25 to 1.0 eV too low, and Fe's mean surface energy matched measurement; other magnets' are untested."}, "notes": ["The slab was started in the crystal's magnetic order, and no other was tried at the face.", "The surface stress is rough: in our test on one face of a metal, it went from 0.8 to 1.9 N/m with the mesh and the thickness.", "The moments are sizes, for each element's outermost atoms, however deep those lie. Each is within a sphere whose radius is about 0.4 of its atom's shortest bond, so a change in that bond at the face changes the value by that alone.", "The cut breaks 9.4 Cr–O (2.01 Å) and 9.4 Pd–O (2.14 Å) bonds per nm², for the two new faces together.", "The slab's two sides differ, so its energy and stress are their means, and any pair of numbers is in the order of the terminations.", "The slab is bare and stoichiometric. A learned potential (PET-OMat) chose its cut and starting positions, from which r²SCAN relaxed it, with its middle held. A reconstruction may have been missed, and no other thickness was tried.", "The values leave out spin–orbit coupling.", "The remaining notes are on the crystal's structure and ground state.", "Without a U, r²SCAN can turn an insulating oxide or halide with moments into a metal.", "r²SCAN can give a metal moments that are too large, or that the real one lacks, and can choose the wrong order."], "caution": "The crystal's structure or ground state is in some doubt; see the notes after the results.", "structure": {"cell": {"a": 4.61, "c": 9.259}, "sites": [["Pd", "2a", 0, 0, 0], ["Cr", "2a", 0, 0, 0.3319], ["Te", "2a", 0, 0, 0.6664], ["O", "4c", 0.1857, 0.1857, 0.5019], ["O", "4c", 0.1974, 0.1974, 0.8232], ["O", "4c", 0.2018, 0.2018, 0.1731]], "relaxed_in": "r²SCAN", "starting_structure": "a calculated one from the Alexandria database", "slab": {"atoms": 36, "thickness_A": 18.5, "surface_cell": {"a": 4.61, "b": 4.61, "gamma": 89.6}}}, "values": {"mean_surface_energy_J_per_m2": 1.51, "work_function_eV": [5.4, 4.32], "mean_tensile_surface_stress_averaged_over_directions_N_per_m": 0.0, "outer_atoms_move_out_from_slab_middle_A": [{"Pd": -0.14, "O": -0.07}, {"Cr": -0.22}], "moment_within_spheres_of_topmost_atoms_μB": [{"Pd": 0.75, "Cr": 2.3}, {"Pd": 0.28, "Cr": 2.26}], "their_moment_within_spheres_in_the_crystal_μB": [{"Pd": 0.81, "Cr": 2.36}, {"Pd": 0.13, "Cr": 2.36}]}, "ground_state": {"method": "r²SCAN", "program": "dft", "energy_above_hull_meV_per_atom": 41, "magnetic_order": "ferrimagnetic", "kind_of_order_is_decided_in_this_method": false}, "notes_on_the_results": {"notes": ["Another cut of this face gives 1.21 J/m², as the mean of its two sides.", "The remaining notes are on the crystal's structure and ground state.", "The magnetic order is undecided, since the lowest states are too close to rank with confidence.", "In its magnetic order, a distortion strains the crystal by up to 0.3% and shifts atoms by up to 0.05 Å, which is averaged out in the structure that is given."]}, "run_times": {"this_property": ["The learned potential PET-OMat, first guess at the structure, which DFT may not use (18 atoms): 11 s on 4 vCPUs (AMD EPYC).", "The learned potential PET-OMat, screening and relaxations of candidate slabs, 4 runs: from 55 s (at most 96 atoms, 1 face) to 5.4 min (at most 96 atoms, 11 faces) on 16 vCPUs (AMD EPYC), summing to 11 min.", "r²SCAN relaxation in a fixed cell, 4 runs (spin-polarised, cell with vacuum): from 4.0 min (36 atoms, 64 k-points, 6 steps) to 12 min (72 atoms, 32 k-points, 8 steps) on 16 vCPUs (Intel Xeon), summing to 31 min.", "r²SCAN single point, 8 runs (spin-polarised): from 2.4 min (18 atoms, 1,008 k-points) to 14 min (72 atoms, 72 k-points, cell with vacuum) on 16 vCPUs (Intel Xeon), summing to 53 min.", "Together these used 25 vCPU-hours.", "These runs were for 4 cuts of its faces together."]}}